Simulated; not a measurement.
{"formula": "Na3Np2HfS6", "space_group": "C2/m", "property": "electric field gradients and quadrupole couplings", "method": {"name": "r²SCAN", "program": "dft", "known_error": "In our tests on 74 crystals, none a known magnet or with a U, 83 quadrupole couplings lay typically 10% from the measured ones, but small ones can be far off, and in four salts with nearly degenerate d orbitals Fe's Mössbauer splittings were mostly 1.6 to 3 times too large."}, "notes": ["The gradients are for atoms at rest. Vzz is the tensor's principal value of largest size. A coupling is the size of eQVzz/h, for the isotope's tabulated quadrupole moment Q (Stone, IAEA, INDC(NDS)-0833, 2021). A site's number counts its element's sites in the structure's order.", "Spin–orbit coupling is left out, which can move the gradients at and beside Np and Hf. In our tests it moved some heavy elements' by next to nothing, and Bi's in Bi₂Se₃ by over half.", "The gradients are those of the magnetic state, whose order, uneven filling of the orbitals or slight distortion can give a site a gradient or an asymmetry that the structure's symmetry forbids. Where it makes a site's atoms differ, the largest is given. An NQR line leaves out the hyperfine field of that order, which would split it.", "The remaining notes are on the crystal's structure and ground state.", "A partly filled 5f shell has several states in r²SCAN, and a calculation can end in one that is up to 0.1 eV per atom above the lowest, with another gap and another ranking of the magnetic orders. In our tests, r²SCAN's volumes for metals with moments on uranium, plutonium or americium ran from 6% too small to 15% too large.", "The ground state's moments on neptunium are the spins alone, without the orbital moments that spin–orbit coupling brings. The real moments on neptunium, and their order, may be quite different, and in many such metals they vanish.", "r²SCAN can give a metal moments that are too large, or that the real one lacks, and can choose the wrong order."], "caution": "Some of these results are doubtful; see the notes after them.", "structure": {"cell": {"a": 6.802, "b": 11.825, "c": 7.029, "beta": 109.03}, "sites": [["Na", "2a", 0, 0, 0], ["Na", "4g", 0, 0.332, 0], ["Np", "4h", 0, 0.167, 0.5], ["Hf", "2d", 0, 0.5, 0.5], ["S", "4i", 0.2654, 0, 0.7273], ["S", "8j", 0.232, 0.345, 0.7302]], "relaxed_in": "r²SCAN", "starting_structure": "a calculated one from the Alexandria database"}, "values": {"sites": {"Na1": {"Vzz_1e21_V_per_m2": 0.67, "asymmetry": 0.57, "Vzz_axis": "towards a neighbouring S", "isotope": "23Na", "quadrupole_coupling_size_MHz": 1.68, "highest_NQR_line_MHz": 0.887}, "Na2": {"Vzz_1e21_V_per_m2": -0.4, "asymmetry": 0.06, "Vzz_axis": "at 14° to its shortest bond (to S)", "isotope": "23Na", "quadrupole_coupling_size_MHz": 1.01, "highest_NQR_line_MHz": 0.506}, "Np": {"Vzz_1e21_V_per_m2": null}, "Hf": {"Vzz_1e21_V_per_m2": -5.19, "asymmetry": 0.14, "isotope": "177Hf", "quadrupole_coupling_size_MHz": 423, "highest_NQR_line_MHz": 90.4}, "S1": {"Vzz_1e21_V_per_m2": 2.01, "asymmetry": 0.11, "isotope": "33S", "quadrupole_coupling_size_MHz": 3.37, "highest_NQR_line_MHz": 1.69}, "S2": {"Vzz_1e21_V_per_m2": 2.2, "asymmetry": 0.15, "isotope": "33S", "quadrupole_coupling_size_MHz": 3.7, "highest_NQR_line_MHz": 1.85}}}, "ground_state": {"method": "r²SCAN", "program": "dft", "energy_above_hull_meV_per_atom": 37, "magnetic_order": "antiferromagnetic"}, "notes_on_the_results": {"notes": ["In 10²¹ V/m², Vzz comes out as +13.3 (asymmetry 0.17) at Np. That isn't given as a value, since the f shell may be partly filled, and this calculation can't be relied on for which of its orbitals are filled.", "At Hf, S1 and S2, a coarser mesh of k-points may change the gradient by up to a quarter, or by 0.04 × 10²¹ V/m² where it is small.", "The remaining notes are on the crystal's structure and ground state.", "The ground state's Fermi level lies about 0.4 eV above a gap of about 0.7 eV, with 2 electrons between them for every 24 atoms. DFT can miss strong correlation in the 5f bands of neptunium, so the real states at the Fermi level may be quite different.", "Spin–orbit coupling takes the ground state's density of states at the Fermi level from 0.31 to 0.42 per eV per atom."]}, "run_times": {"this_property": ["r²SCAN single point with electric field gradients, with its SCF unconverged, 2 runs (24 atoms, 384 k-points, spin-polarised): 11 to 15 min each on 16 vCPUs.", "r²SCAN single point with electric field gradients (24 atoms, 384 k-points, spin-polarised): 14 min on 32 vCPUs (Intel Xeon).", "r²SCAN single point with electric field gradients (24 atoms, 180 k-points, spin-polarised): 11 min on 16 vCPUs (AMD EPYC).", "Together these used 17 vCPU-hours."]}}